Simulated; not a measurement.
{"formula": "BiPtTe", "space_group": "P2_13", "property": "surface energy and work function", "of": {"face": "(1 0 0)", "termination": "BiTe, with 2 Pt at 0.86 Å beneath it as cut"}, "method": {"name": "r²SCAN+rVV10 on a slab", "program": "dft", "known_error": "In our r²SCAN tests, work functions were 0.2 eV too low on average and up to 0.7 (37 faces of 16 crystals), and five elements' mean surface energies within 21% of measurement; compounds' are untested."}, "notes": ["The surface stress is rough: in our test on one face of a metal, it went from 0.8 to 1.9 N/m with the mesh and the thickness.", "The cut breaks 4.5 Bi–Pt (2.79 Å) and 4.5 Pt–Te (2.74 Å) bonds per nm², besides 17.9 Bi–Te (3.69 to 3.74 Å) contacts, for the two new faces together.", "The slab is bare and stoichiometric. A learned potential (PET-OMat) chose its cut and starting positions, from which r²SCAN+rVV10 relaxed it. A reconstruction may have been missed, and no other thickness was tried.", "The values leave out spin–orbit coupling."], "structure": {"cell": {"a": 6.69}, "sites": [["Bi", "4a", 0.3688, 0.3688, 0.3688], ["Pt", "4a", 0.0043, 0.0043, 0.0043], ["Te", "4a", 0.6268, 0.6268, 0.6268]], "relaxed_in": "r²SCAN+rVV10", "starting_structure": "a calculated one from the Materials Project", "slab": {"atoms": 24, "thickness_A": 13.4, "surface_cell": {"a": 6.69, "b": 6.69, "gamma": 90.0}}}, "values": {"surface_energy_J_per_m2": 0.63, "work_function_eV": 4.44, "tensile_surface_stress_averaged_over_directions_N_per_m": 1.8, "outer_atoms_move_out_from_slab_middle_A": {"Te": -0.01, "Bi": 0.01}}, "ground_state": {"method": "r²SCAN+rVV10", "program": "dft", "energy_above_hull_meV_per_atom": 0, "magnetic_order": "none"}, "notes_on_the_results": {"notes": ["The remaining notes are on the crystal's structure and ground state.", "An estimate puts this formula's other structure higher. It rests on a stored DFT result in the DFT code's r²SCAN, shifted by a fit to the scale of the DFT code's r²SCAN+rVV10. Only the shift depends on a structure that a learned potential relaxed."]}, "run_times": {"this_property": ["The learned potential PET-OMat, first guess at the structure, which DFT may not use (12 atoms): 12 s on 4 vCPUs (AMD EPYC).", "The learned potential PET-OMat, screening and relaxations of candidate slabs, 3 runs (at most 112 atoms): from 74 s (1 face) to 3.6 min (7 faces) on 16 vCPUs (AMD EPYC), summing to 6.2 min.", "r²SCAN+rVV10 relaxation in a fixed cell, 5 runs (cell with vacuum): from 62 s (24 atoms, 36 k-points, 5 steps) to 17 min (96 atoms, 12 k-points, 17 steps) on 16 vCPUs (AMD EPYC), summing to 24 min.", "r²SCAN+rVV10 single point, 9 runs: from 32 s (12 atoms, 810 k-points) to 6.6 min (96 atoms, 18 k-points, cell with vacuum) on 16 vCPUs (AMD EPYC), summing to 18 min.", "Together these used 13 vCPU-hours.", "These runs were for 5 cuts of its faces together."]}}